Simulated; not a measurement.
{"formula": "SrAg3S3", "space_group": "R-3", "property": "electric field gradients and quadrupole couplings", "method": {"name": "r²SCAN", "program": "dft", "known_error": "In our tests on 74 crystals, 83 quadrupole couplings of various elements lay typically 10% from the measured ones, and within 25% four times in five, though small ones can be far off."}, "notes": ["The gradients are for atoms at rest. Vzz is the tensor's principal value of largest size. A coupling is the size of eQVzz/h, for the isotope's tabulated quadrupole moment Q (Stone, IAEA, INDC(NDS)-0833, 2021)."], "caution": "Some of these results are doubtful; see the notes after them.", "values": {"sites": {"Ag": {"Vzz_1e21_V_per_m2": 3.02, "asymmetry": 0.59}, "Sr": {"Vzz_1e21_V_per_m2": -0.4, "asymmetry": 0.0, "isotope": "87Sr", "quadrupole_coupling_size_MHz": 2.92, "highest_NQR_line_MHz": 0.487}, "S": {"Vzz_1e21_V_per_m2": -2.74, "asymmetry": 0.56, "Vzz_axis": "along c (towards a neighbouring Ag)", "isotope": "33S", "quadrupole_coupling_size_MHz": 4.6, "highest_NQR_line_MHz": 2.42}}}, "structure": {"cell": {"a": 7.285, "c": 21.285}, "sites": [["Ag", "18f", 0.0019, 0.318, 0.1203], ["Sr", "6c", 0, 0, 0.3336], ["S", "18f", 0.0013, 0.3454, 0.9149]], "relaxed_in": "r²SCAN", "starting_structure": "a calculated one from the Alexandria database"}, "ground_state": {"method": "r²SCAN", "program": "dft", "energy_above_hull_meV_per_atom": 101, "magnetic_order": "none"}, "notes_on_the_results": {"notes": ["By Löwdin's projections, S's p orbital along the axis of Vzz holds 1.66 electrons, and the two across it 1.61 each on average. These counts move charge from anions to cations, so they compare only between sites with like neighbours, and to about 0.03 electron. In our tests an imbalance of under 0.2 electron followed the gradient poorly.", "At Ag and Sr, a coarser mesh of k-points may change the gradient by up to a quarter, or by 0.04 × 10²¹ V/m² where it is small."]}, "run_times": {"this_property": ["r²SCAN single point with electric field gradients, 2 runs (14 atoms): 11 s (320 k-points) and 25 s (675 k-points) on 16 vCPUs (Intel Xeon).", "r²SCAN single point (14 atoms, 320 k-points): 20 s on 16 vCPUs (Intel Xeon).", "Together these used 15 vCPU-minutes."]}}